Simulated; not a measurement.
{"formula": "Ga7AlP8", "space_group": "F-43m", "property": "point defect", "of": {"defect": "interstitial H"}, "method": {"name": "HSE06 supercell at one k-point, with the atoms held where r²SCAN left them after a search in PBEsol, and corrected for its size", "program": "VASP 6.6.1, with our DFT code for the band gap and the permittivities, and pydefect 0.10.1 for the correction", "known_error": "Hydrogen's levels were 0.09 eV from measured ones on average in eight semiconductors."}, "notes": ["Only its likeliest places were calculated, so a lower one may have been missed. Only the nearest neighbours are listed, so longer bonds may be left out.", "The remaining notes are on the crystal's structure and ground state.", "The gap in r²SCAN is typically 20 to 30% too narrow, by our tests."], "structure": {"cell": {"a": 10.912}, "sites": [["Ga", "4a", 0, 0, 0], ["Ga", "24g", 0.0001, 0.25, 0.25], ["Al", "4b", 0.5, 0.5, 0.5], ["P", "16e", 0.375, 0.375, 0.375], ["P", "16e", 0.875, 0.875, 0.875]], "relaxed_in": "r²SCAN", "starting_structure": "an ordered model of a disordered alloy, made by putting other elements into a structure from the Materials Project or the Crystallography Open Database and relaxing it with the learned potential PET-OMat"}, "values": {"host_band_gap_eV": 2.27, "stable_charges": [1, -1], "transition_levels": [{"charges": "+1/-1", "above_valence_band_eV": 1.24, "below_conduction_band_eV": 1.03}]}, "ground_state": {"method": "r²SCAN", "program": "our DFT code", "energy_above_hull_meV_per_atom": 2, "magnetic_order": "none"}, "notes_on_the_results": {"notes": ["Charges from +1 to −1 were calculated, in a supercell of 64 atoms whose images lie 10.9 Å apart. There, at one mean-value k-point, away from Γ, VASP relaxed 13 defect structures with PBEsol, and then, with r²SCAN, the best at each charge that the defect held. A relaxation stops, often at its first step in the second functional, once it is predicted to gain under 4 meV more in the first or 8 meV in the second, and that gain is counted. One that runs out of steps may have up to 50 meV left. The size correction (after Kumagai and Oba) uses a static permittivity of 11.2.", "VASP then ran HSE06 on four of the defect's structures and on the perfect cell, with the atoms held. Those are the states that were stable in r²SCAN or might become so, and the hybrid hasn't tested any other charge. The valence-band top is the perfect cell's highest level, moved by r²SCAN's step from its k-point to the true top, and the gap of 2.3 eV is HSE06's by our DFT code.", "As the Fermi level rises through the gap, the defect's charge goes from +1 to −1. (+1/−1) lies 1.24 eV above the valence-band top and 1.03 eV below the conduction-band bottom. It takes more than one electron at once (negative U), and there the charge 0 lies 0.58 eV higher.", "Counting from the valence-band top, the study from r²SCAN's energies, in the same gap, has (+1/−1) at 1.21 eV.", "At a charge of +1, it has 1 P at 1.40 Å. At a charge of −1, it has 1 Al at 1.72 Å."]}, "run_times": {"this_property": ["Our DFT code, r²SCAN single point (16 atoms, 3×3×3 k-mesh): 6 s on 4 vCPUs (AMD EPYC).", "Our DFT code, HSE06 single point with band energies (16 atoms, 3×3×3 k-mesh, bands at 2 k-points): 29 s on 16 vCPUs (AMD EPYC).", "Our DFT code, r²SCAN single point with band energies (16 atoms, 4×4×4 k-mesh, bands at 4 k-points): 12 s on 4 vCPUs (AMD EPYC).", "Our DFT code, r²SCAN DFPT Γ-point phonons, permittivity and Born charges with their ground state (16 atoms, 4×4×4 k-mesh, 4×4×4 k-mesh for the density and further k-points of its own for the field's response): 49 s on 16 vCPUs (AMD EPYC).", "pydefect, finite-size charge corrections, 19 runs: 2 to 3 s each on 4 vCPUs, summing to 39 s.", "Its runs, timed or not, include those on the perfect crystal, and the semilocal search for the defect's structures."]}}